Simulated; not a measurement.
{"formula": "Cr2NiRu", "space_group": "P4/mmm", "property": "Mössbauer parameters", "of": {"nucleus": "99Ru"}, "method": {"name": "r²SCAN", "program": "dft", "known_error": "In our tests its isomer shifts missed 11 measured ones by 0.06 mm/s on average, of a range of 1.9."}, "notes": ["The parameters are for atoms at rest. Velocities are for the γ ray of 89.4 keV. The coupling is eQVzz, for the excited level's tabulated quadrupole moment Q of +231 mb (Stone, IAEA, INDC(NDS)-0833, 2021).", "The hyperfine field rests on the calculated magnetic order, leaves out its orbital and dipolar parts, which can be as large, and isn't given as a value. In our tests on two oxides, with parallel spins, it was 0.9 and 2.9 times the measured one.", "The isomer shift is against Ru metal, from the density at the nucleus by a straight line that is fitted to the measured shifts of 11 sites. Four of those are complex ions, which we calculated in salts of our own choice. We haven't compared this nucleus's calculated couplings with measured ones.", "The gradients are those of the magnetic state, whose order, uneven filling of the orbitals or slight distortion can give a site a gradient or an asymmetry that the structure's symmetry forbids.", "The remaining notes are on the crystal's structure and ground state.", "r²SCAN puts the magnetic metals Cr, Fe and Co too low in energy beside many of their compounds, so one that has been made can seem unstable, most of all where that element is among its competing phases.", "r²SCAN can give a metal moments that are too large, or that the real one lacks, and can choose the wrong order."], "structure": {"cell": {"a": 3.687, "c": 3.642}, "sites": [["Cr", "2e", 0, 0.5, 0.5], ["Ni", "1a", 0, 0, 0], ["Ru", "1c", 0.5, 0.5, 0]], "relaxed_in": "r²SCAN", "starting_structure": "a calculated one from the Alexandria database"}, "values": {"sites": {"Ru": {"isomer_shift_mm_per_s": 0.1, "quadrupole_coupling_mm_per_s": 0.18, "Vzz_1e21_V_per_m2": 2.32, "asymmetry": 0, "Vzz_axis": "along c", "contact_hyperfine_field_T": null}}}, "ground_state": {"method": "r²SCAN", "program": "dft", "energy_above_hull_meV_per_atom": 90, "magnetic_order": "antiferromagnetic"}, "notes_on_the_results": {"notes": ["At Ru the calculation gives a contact hyperfine field of zero.", "By Löwdin's projections, Ru's d orbitals hold 7.42 electrons, and dxy + dx²−y² − (dxz + dyz)/2 − dz² is −0.02, with z along the axis of Vzz. These counts move charge from anions to cations, so they compare only between sites with like neighbours, and to about 0.03 electron. A positive imbalance makes Vzz more positive, but uneven p orbitals, which aren't counted, often outweigh it."]}, "run_times": {"this_property": ["r²SCAN single point with electric field gradients, 2 runs (4 atoms, spin-polarised): 71 s (7,680 k-points) and 2.6 min (19,800 k-points) on 16 vCPUs (AMD EPYC).", "r²SCAN single point (4 atoms, 4,056 k-points, spin-polarised): 56 s on 16 vCPUs (AMD EPYC).", "Together these used 76 vCPU-minutes."]}}